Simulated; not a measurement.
{"formula": "Sn3(PO4)F3", "space_group": "R3", "property": "Mössbauer parameters", "of": {"nucleus": "119Sn"}, "method": {"name": "r²SCAN", "program": "dft", "known_error": "In our tests its isomer shifts missed 27 measured ones by 0.12 mm/s on average, and its splittings were typically a quarter off, and too large for tin(II)."}, "notes": ["The parameters are for atoms at rest. The splitting has the sign of eQVzz, for the excited nucleus's tabulated quadrupole moment Q of −132 mb (Stone, IAEA, INDC(NDS)-0833, 2021).", "The isomer shift is against CaSnO₃ or SnO₂, from the density at the nucleus by a straight line that is fitted to measured shifts. How well it ranks similar crystals hasn't been tested.", "Spin–orbit coupling is left out, which can move the gradients at and beside Sn. In our tests it moved some heavy elements' by next to nothing, and Bi's in Bi₂Se₃ by over half.", "The remaining notes are on the crystal's structure and ground state.", "The gap in r²SCAN is typically 20 to 30% too narrow, by our tests."], "structure": {"cell": {"a": 11.954, "c": 4.64}, "sites": [["Sn", "9b", 0.0961, 0.5487, 0], ["P", "3a", 0, 0, 0.8363], ["O", "3a", 0, 0, 0.5009], ["O", "9b", 0.0851, 0.9445, 0.9358], ["F", "9b", 0.1317, 0.3967, 0.0547]], "relaxed_in": "r²SCAN", "starting_structure": "a measured one from the Crystallography Open Database"}, "values": {"sites": {"Sn": {"isomer_shift_mm_per_s": 3.39, "quadrupole_splitting_mm_per_s": 2.12, "Vzz_1e21_V_per_m2": -25.2, "asymmetry": 0.33, "Vzz_axis": "at 48° to its shortest bond (to F)"}}}, "ground_state": {"method": "r²SCAN", "program": "dft", "energy_above_hull_meV_per_atom": 0, "magnetic_order": "none"}, "notes_on_the_results": {"notes": ["By Löwdin's projections, Sn's valence shell holds 1.76 s and 1.19 p electrons, of which the p orbital along the axis of Vzz holds 0.57 electrons, and the two across it 0.31 each on average. These counts move charge from anions to cations, so they compare only between sites with like neighbours, and to about 0.03 electron. They can explain a change of tens of percent in a gradient, but no smaller one. In a few test crystals an s electron was worth about +3.6 mm/s of shift, and a p electron −0.4."]}, "run_times": {"this_property": ["r²SCAN single point with electric field gradients (11 atoms, 200 k-points): 7 s on 4 vCPUs (AMD EPYC).", "r²SCAN single point (11 atoms, 200 k-points): 10 s on 4 vCPUs (AMD EPYC).", "Together these used 68 vCPU-seconds."]}}